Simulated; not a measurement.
{"material": "amorphous La₀.₆Ta₀.₄O₁.₃₈N₀.₃₅ on GaN", "family": "amorphous insulators on GaN and silicon carbide", "design": {"channel": "GaN", "host": "La", "guest": "Ta", "share": 0.4, "nitrogen": 0.2}, "what": "one cell of amorphous La₀.₆Ta₀.₄O₁.₃₈N₀.₃₅", "formula": "La21Ta14N13O47", "method": "Quenched from the melt with the learned potential PET-MAD, which also gave the vibrations, and relaxed with its cell in r²SCAN (our DFT code). The gap with vibrations is from one snapshot, so its difference from the gap at rest is noisy. A gap is at Γ. It passes over one filled level for every 20 anions, and up to as many empty ones that are spread over fewer than ten atoms. The optical permittivity is from r²SCAN in VASP.", "check_against_measurements": {"summary": "Barriers for holes were compared with 18 photoemission values from three groups, mostly of simple oxides on GaN. A change of insulator within one group's values was 0.63 eV off, against 1.03 eV for predicting no change, but among the metal oxides alone it was hardly better than predicting no change. Barriers for electrons failed the same check (1.6 eV off, no better than no change), and oxynitrides, the interface's own dipole and the other properties are unchecked.", "properties": {"barrier for holes": {"bar": "missed, with an error in a change of 0.63 eV, where 0.5 was allowed and predicting no change gives 1.03", "least_change_taken_as_resolved": "0.65 eV"}}, "failed": {"barrier for electrons": "an error in a change of 1.63 eV, against a bar of 0.50 and 1.60 for predicting no change"}}, "known_limit": "Against 12 measured cases on GaN and SiC, ten of this method's conduction edges were within about 0.8 eV, as often high as low. MgO's was about 3 eV too low, and that of an oxide of Al and Ti 1.5 eV too high. So a change in the barrier for electrons between insulators was no better than predicting none.", "caveats": ["By our own rule, a cell is partly crystallised if its cations' strongest Bragg peak is over half a perfect crystal's. Glassy ones have 0.15 to 0.4 of it, and some lie between.", "The hybrid's gaps of these glasses can miss those of real films by about 2 eV either way. Silica's is 9.9 eV against a measured 8.9 (Afanas'ev and Stesmans, 2000), and MgO's barriers on GaN are 2.3 eV for holes and 0.1 for electrons, against a measured 1.2 and 2.8 (Supardan and colleagues, 2019)."], "quench_ps": 15.0, "partly_crystallised": false, "density_g_cm3": 7.078, "optical_permittivity_zz": 4.553, "gap_ev": {"r2scan": 3.316, "hse06": 4.194, "dielectric_dependent_pbe0": 4.7, "dielectric_dependent_pbe0_with_vibrations": 4.534}, "cations": {"La": {"anions_around": 7.0, "median_bond_angstrom": 2.532}, "Ta": {"anions_around": 5.071, "median_bond_angstrom": 1.971}}, "largest_force_left_ev_angstrom": 0.042, "structure_from_learned_potential": {"lattice_angstrom": [[11.425, 0.0, 0.0], [0.0, 11.425, 0.0], [0.0, 0.0, 11.425]], "sites_fractional": [["O", 0.3644, 0.4729, 0.3346], ["La", 0.3002, 0.5679, 0.1693], ["O", 0.1302, 0.4127, 0.2392], ["N", 0.5361, 0.2808, 0.2336], ["La", 0.5762, 0.5296, 0.6803], ["O", 0.2956, 0.7838, 0.0915], ["O", 0.2484, 0.2018, 0.9416], ["O", 0.4271, 0.8996, 0.9047], ["O", 0.0729, 0.9408, 0.8508], ["O", 0.5772, 0.544, 0.2425], ["O", 0.975, 0.6642, 0.9361], ["N", 0.7047, 0.3961, 0.4008], ["O", 0.3142, 0.3804, 0.075], ["La", 0.3396, 0.2899, 0.6202], ["La", 0.6429, 0.5259, 0.0433], ["La", 0.6022, 0.1502, 0.5794], ["O", 0.3178, 0.7174, 0.5735], ["Ta", 0.1277, 0.3848, 0.4002], ["O", 0.5152, 0.5792, 0.4752], ["O", 0.0415, 0.4629, 0.7417], ["La", 0.8179, 0.9438, 0.5064], ["La", 0.2716, 0.0536, 0.805], ["La", 0.9778, 0.2791, 0.7142], ["Ta", 0.5526, 0.9391, 0.2964], ["O", 0.3171, 0.3975, 0.8118], ["O", 0.2404, 0.6955, 0.8894], ["O", 0.1667, 0.5365, 0.4686], ["N", 0.9232, 0.1788, 0.1406], ["N", 0.1197, 0.8882, 0.2228], ["O", 0.708, 0.6699, 0.608], ["Ta", 0.3493, 0.5975, 0.4645], ["La", 0.6602, 0.8073, 0.7693], ["O", 0.4687, 0.6889, 0.7904], ["Ta", 0.6295, 0.2577, 0.8496], ["O", 0.0077, 0.8536, 0.5168], ["O", 0.4595, 0.632, 0.0327], ["Ta", 0.013, 0.0412, 0.2076], ["Ta", 0.7947, 0.8507, 0.1404], ["O", 0.7164, 0.1399, 0.7676], ["O", 0.3529, 0.4916, 0.5998], ["O", 0.1548, 0.128, 0.2011], ["O", 0.9567, 0.2132, 0.9063], ["Ta", 0.8477, 0.4282, 0.4783], ["Ta", 0.3924, 0.7382, 0.9283], ["N", 0.4814, 0.1769, 0.8983], ["O", 0.7592, 0.3641, 0.8916], ["Ta", 0.2816, 0.865, 0.2543], ["La", 0.0457, 0.7214, 0.3706], ["Ta", 0.9417, 0.5888, 0.0733], ["O", 0.7017, 0.6118, 0.8436], ["O", 0.3976, 0.0852, 0.6454], ["Ta", 0.8377, 0.282, 0.0281], ["O", 0.4759, 0.2997, 0.4659], ["La", 0.4116, 0.9026, 0.5498], ["Ta", 0.0383, 0.8796, 0.6885], ["N", 0.6873, 0.9754, 0.1987], ["La", 0.7348, 0.1954, 0.2836], ["O", 0.622, 0.9349, 0.6171], ["La", 0.8819, 0.6053, 0.7426], ["La", 0.8682, 0.0205, 0.8837], ["O", 0.5436, 0.8051, 0.3921], ["N", 0.8036, 0.6671, 0.1235], ["La", 0.3712, 0.169, 0.305], ["O", 0.7526, 0.365, 0.1388], ["La", 0.6879, 0.6547, 0.3807], ["O", 0.9607, 0.0429, 0.3591], ["La", 0.1179, 0.2846, 0.0731], ["La", 0.554, 0.0225, 0.0227], ["La", 0.1065, 0.8155, 0.0162], ["O", 0.7664, 0.129, 0.4712], ["N", 0.225, 0.2594, 0.4395], ["N", 0.5289, 0.0618, 0.3983], ["O", 0.5682, 0.3204, 0.7068], ["La", 0.2073, 0.5738, 0.7214], ["O", 0.5322, 0.396, 0.9311], ["N", 0.9292, 0.9314, 0.0873], ["Ta", 0.5348, 0.4035, 0.3389], ["N", 0.9786, 0.3238, 0.4572], ["N", 0.2825, 0.7133, 0.3313], ["O", 0.1929, 0.9361, 0.6471], ["O", 0.2824, 0.972, 0.3952], ["La", 0.1203, 0.0801, 0.5009], ["O", 0.0592, 0.7161, 0.7039], ["O", 0.7166, 0.1629, 0.9953], ["O", 0.9619, 0.0373, 0.6484], ["O", 0.952, 0.4266, 0.0358], ["O", 0.893, 0.5807, 0.4332], ["O", 0.0691, 0.6416, 0.1609], ["O", 0.8653, 0.8494, 0.7413], ["Ta", 0.38, 0.3168, 0.9365], ["O", 0.8167, 0.4252, 0.639], ["O", 0.715, 0.8839, 0.9778], ["N", 0.4219, 0.9665, 0.1928], ["O", 0.1623, 0.1903, 0.6813], ["O", 0.8313, 0.8139, 0.3099]]}, "structure_after_r2scan": {"lattice_angstrom": [[11.412, 0.139, -0.08], [0.139, 11.417, 0.068], [-0.08, 0.068, 11.498]], "sites_fractional": [["O", 0.3612, 0.4679, 0.3387], ["La", 0.3479, 0.5766, 0.1666], ["O", 0.1061, 0.406, 0.2481], ["N", 0.5378, 0.2781, 0.2373], ["La", 0.5842, 0.5316, 0.6702], ["O", 0.3032, 0.7882, 0.0905], ["O", 0.2402, 0.2051, 0.948], ["O", 0.4233, 0.9091, 0.8975], ["O", 0.0744, 0.9407, 0.8532], ["O", 0.5548, 0.5408, 0.2302], ["O", 0.9725, 0.6582, 0.9395], ["N", 0.7046, 0.4009, 0.3979], ["O", 0.3038, 0.3918, 0.0748], ["La", 0.3414, 0.293, 0.6202], ["La", 0.6497, 0.5236, 0.0294], ["La", 0.6028, 0.1449, 0.584], ["O", 0.3111, 0.7169, 0.5692], ["Ta", 0.1225, 0.3862, 0.4062], ["O", 0.5157, 0.5808, 0.468], ["O", 0.0451, 0.4686, 0.7317], ["La", 0.8167, 0.9349, 0.5034], ["La", 0.2699, 0.0592, 0.806], ["La", 0.9834, 0.2839, 0.7174], ["Ta", 0.5549, 0.941, 0.2979], ["O", 0.3039, 0.3955, 0.8095], ["O", 0.2481, 0.6883, 0.8934], ["O", 0.1709, 0.5368, 0.4713], ["N", 0.9204, 0.1718, 0.138], ["N", 0.1208, 0.8832, 0.2235], ["O", 0.7161, 0.6696, 0.5951], ["Ta", 0.3478, 0.5961, 0.4626], ["La", 0.6626, 0.8117, 0.7713], ["O", 0.4688, 0.7013, 0.7788], ["Ta", 0.6186, 0.2575, 0.854], ["O", 0.0077, 0.8481, 0.52], ["O", 0.4856, 0.6559, 0.0221], ["Ta", 0.013, 0.0351, 0.208], ["Ta", 0.7954, 0.8475, 0.139], ["O", 0.7011, 0.1301, 0.7803], ["O", 0.3664, 0.4954, 0.6057], ["O", 0.1521, 0.1227, 0.2058], ["O", 0.9464, 0.212, 0.9042], ["Ta", 0.8474, 0.425, 0.4816], ["Ta", 0.3972, 0.7469, 0.9179], ["N", 0.4709, 0.1808, 0.9014], ["O", 0.745, 0.365, 0.8964], ["Ta", 0.2848, 0.8655, 0.2511], ["La", 0.0464, 0.7204, 0.3674], ["Ta", 0.9402, 0.5833, 0.0766], ["O", 0.703, 0.6136, 0.8334], ["O", 0.3968, 0.085, 0.6419], ["Ta", 0.8343, 0.2797, 0.0292], ["O", 0.4796, 0.2996, 0.4681], ["La", 0.4093, 0.8996, 0.55], ["Ta", 0.0404, 0.8843, 0.6907], ["N", 0.6897, 0.9733, 0.202], ["La", 0.7384, 0.1904, 0.2851], ["O", 0.6215, 0.9312, 0.6166], ["La", 0.8879, 0.6099, 0.7354], ["La", 0.8675, 0.0208, 0.8902], ["O", 0.5549, 0.8055, 0.3917], ["N", 0.7997, 0.6641, 0.1227], ["La", 0.3723, 0.1698, 0.3093], ["O", 0.7562, 0.3677, 0.141], ["La", 0.6903, 0.6493, 0.3722], ["O", 0.9573, 0.04, 0.3569], ["La", 0.1148, 0.2858, 0.0845], ["La", 0.5515, 0.0232, 0.0236], ["La", 0.1073, 0.8037, 0.0164], ["O", 0.7655, 0.1252, 0.4742], ["N", 0.2249, 0.2602, 0.4404], ["N", 0.5313, 0.061, 0.4005], ["O", 0.566, 0.3209, 0.7078], ["La", 0.2139, 0.5787, 0.7197], ["O", 0.5191, 0.3992, 0.9349], ["N", 0.9303, 0.9243, 0.088], ["Ta", 0.5356, 0.4006, 0.3402], ["N", 0.9799, 0.3181, 0.4702], ["N", 0.2977, 0.7139, 0.3285], ["O", 0.1941, 0.9381, 0.6495], ["O", 0.2834, 0.9684, 0.3943], ["La", 0.1169, 0.0845, 0.4997], ["O", 0.0622, 0.7204, 0.7115], ["O", 0.7088, 0.1664, 0.0025], ["O", 0.964, 0.0391, 0.6437], ["O", 0.949, 0.4217, 0.0313], ["O", 0.8985, 0.572, 0.4315], ["O", 0.0645, 0.6419, 0.162], ["O", 0.8652, 0.8547, 0.7409], ["Ta", 0.3671, 0.321, 0.939], ["O", 0.8136, 0.4259, 0.6404], ["O", 0.7133, 0.8843, 0.9805], ["N", 0.4231, 0.9716, 0.1938], ["O", 0.1636, 0.1941, 0.6815], ["O", 0.8365, 0.8061, 0.3102]]}, "run_times": ["r²SCAN and HSE06 on the channel's crystal in our DFT code (4 atoms): 11 s on 16 vCPUs (Intel Xeon).", "melt, quench and vibrations of the glass with PET-MAD, 6 runs (95 atoms): 1,304 to 1,550 s each on 4 vCPUs (AMD EPYC, Intel Xeon).", "r²SCAN relaxation of the glass in our DFT code, 6 runs (95 atoms): 236 to 1,063 s each on 16 vCPUs (Intel Xeon).", "levels of the glass in our DFT code, once with HSE06 and twice with dielectric-dependent PBE0, 6 runs (95 atoms): 405 to 642 s each on 16 vCPUs (Intel Xeon).", "melt and quench of the insulator on the channel with PET-MAD, 10 runs (277 atoms): 941 to 5,891 s each on 16 vCPUs (AMD EPYC, Intel Xeon).", "r²SCAN relaxation of the stack in our DFT code, 10 runs (367 atoms): 528 to 1,351 s each on 16 vCPUs (Intel Xeon)."]}